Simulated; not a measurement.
{"formula": "Na3Ce2AcS6", "space_group": "C2/m", "property": "magnetic ordering temperature, exchange couplings and magnons", "method": {"name": "r²SCAN+rVV10 fit to collinear orders' energies, with a classical Monte Carlo", "program": "The DFT code and UppASD 6.0.2", "known_error": "Our tests had too few crystals with such spins to give its error."}, "notes": ["These values belong to the calculated collinear order, which may well not be the real one, and another order would have others.", "The Curie–Weiss temperature is much rougher than an ordering temperature, and can have the wrong sign where couplings compete.", "With the same couplings, quantum spins S would have mean-field and Curie–Weiss temperatures (S + 1)/S times as large as these classical ones.", "The remaining notes are on the crystal's structure and ground state.", "r²SCAN leaves the 4f electron of trivalent Ce at the Fermi level, which can make an insulator a metal. A partly filled 4f shell has several states in r²SCAN, and a calculation can end in one that is up to 0.1 eV per atom above the lowest.", "r²SCAN+rVV10 can choose the wrong magnetic order, or give one to a crystal that really has none."], "caution": "Some of these results are doubtful; see the notes after them.", "structure": {"cell": {"a": 7.305, "b": 12.659, "c": 7.005, "beta": 110.35}, "sites": [["Na", "2a", 0, 0, 0], ["Na", "4g", 0, 0.332, 0], ["Ce", "4h", 0, 0.1666, 0.5], ["Ac", "2d", 0, 0.5, 0.5], ["S", "4i", 0.2368, 0, 0.7417], ["S", "8j", 0.2485, 0.1719, 0.2611]], "relaxed_in": "r²SCAN+rVV10", "starting_structure": "a calculated one from the Alexandria database"}, "values": {"neel_temperature_K": null}, "ground_state": {"method": "r²SCAN+rVV10", "program": "dft", "energy_above_hull_meV_per_atom": 6, "magnetic_order": "antiferromagnetic", "kind_of_order_is_decided_in_this_method": false}, "notes_on_the_results": {"notes": ["Because of the f moments of Ce, none of the figures below is given as a value.", "The couplings are from the energies of collinear orders, with the relaxed crystal held. 19 runs were made, in cells of up to 24 atoms, of which 1 is left out, for moments that changed their sizes or directions. The k-meshes have 30 to 64 points.", "They are fitted to E = −Σ J e·e over pairs of unit vectors, so a positive J favours parallel spins. There are 9 couplings, out to 8.4 Å, which take in those of longer bonds. The fit has no separate term for one bond within that reach, at 8.44 Å, so its coupling is either missing or taken in by others. The fit misses the energies by 0.00 meV per spin, where those energies span 0.35 meV per spin. The spins are Ce 1.0 μB, by the orders' net moments. Spin–orbit coupling is left out, and the functional describes the f moments of Ce badly, so what follows may be far from the truth.", "The chief couplings in meV, each with the first atom's number of such neighbours and how their spins lie: Ce–Ce −0.06 (2 at 4.22 Å, opposed), −0.04 (1 at 4.22 Å, opposed), +0.01 (4 at 7.01 Å, half opposed), +0.05 (6 at 7.31 Å, parallel), −0.01 (4 at 8.18 Å, half opposed), −0.02 (2 at 8.43 Å, opposed).", "All of one atom's couplings add up to: Ce +0.51 meV. In such a sum each counts as positive where it favours this order. In the model, parallel spins lie 0.17 meV per spin above this order, with the structure held.", "In the model this order is stable against every small turn, so no spiral, canting or other order lies lower.", "In a classical Monte Carlo (UppASD) it orders at 1.3 K, against 2.0 K in mean field. In one direction its order has next to no stiffness, since its layers or chains are hardly coupled or since couplings cancel, and a lone layer or chain of such spins never quite orders. So the Monte Carlo's figure is only an estimate: the temperature at which the order spreads across the finite sample that was simulated, or across one of its layers. Whether and where the real crystal orders would depend on its anisotropy and on quantum fluctuations, which are left out. The Curie–Weiss temperature is +0.65 K for these classical spins.", "Magnons, by UppASD's linear spin-wave theory without anisotropy: their band is 1.4 meV wide, and long waves travel at 0.43 km/s in the fastest direction and 0.03 in the slowest.", "The remaining notes are on the crystal's structure and ground state.", "The magnetic order is undecided, since the lowest states are too close to rank with confidence.", "The gap depends on the order: in r²SCAN+rVV10 and on the same k-points, another state, with a net moment of 2.0 μB per formula unit, has a gap that is 0.11 eV narrower.", "Beside the open 4f shell of trivalent Ce, the gap in r²SCAN+rVV10 usually opens at the 4f levels, and one of this size was typically a third of HSE06's in our tests."]}, "run_times": {"this_property": ["r²SCAN+rVV10 single point, 19 runs (spin-polarised): from 38 s (12 atoms, 4×4×4 k-mesh) to 18 min (24 atoms, 32 k-points) on 16 vCPUs, summing to 57 min.", "r²SCAN+rVV10 single point, with its SCF unconverged (24 atoms, 32 k-points, spin-polarised): 9.9 min on 16 vCPUs (Intel Xeon).", "UppASD, classical Heisenberg Monte Carlo temperature scan with the model's ground state and spin waves (2 spins and 19 couplings per cell, supercells of some thousands of spins): 18 s on 16 vCPUs (Intel Xeon).", "Together these used 18 vCPU-hours."]}}